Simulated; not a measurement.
{"formula": "K5H3S5O14", "space_group": "C2/m", "property": "elastic stiffness", "method": {"name": "r²SCAN, from the stresses under strains of about 1% with the atoms relaxed, at 0 K", "program": "dft", "known_error": "In our tests of r²SCAN on semiconductors and insulators without moments, the bulk modulus was typically 6% from the measured one (167 crystals), and the shear modulus 4%, mostly too high (57)."}, "notes": ["The constants are the independent ones, in Voigt's notation, with x along a and y in the plane of a and b.", "The first three moduli are a polycrystal's, as Hill's means of Reuss's and Voigt's bounds, and they give the sound speeds and the Debye temperature. The hydrostatic bulk modulus is a single crystal's, in the limit of zero pressure. The minimum conductivity is Cahill's estimate of what vibrations alone would carry in the same solid fully disordered, at high temperature, and isn't the crystal's.", "An elastically stable crystal can still have unstable vibrations.", "The remaining notes are on the crystal's structure and ground state.", "The gap in r²SCAN is typically 20 to 30% too narrow, by our tests."], "structure": {"cell": {"a": 20.554, "b": 5.865, "c": 14.576, "beta": 103.29}, "sites": [["K", "2a", 0, 0, 0], ["K", "2c", 0, 0, 0.5], ["K", "4i", 0.2076, 0, 0.1294], ["K", "4i", 0.2204, 0, 0.6146], ["K", "4i", 0.4164, 0, 0.2856], ["K", "4i", 0.4218, 0, 0.8016], ["H", "4i", 0.1185, 0, 0.87], ["H", "4i", 0.3337, 0, 0.0461], ["H", "4i", 0.4007, 0, 0.5794], ["S", "4i", 0.0476, 0, 0.2901], ["S", "4i", 0.1599, 0, 0.3455], ["S", "4i", 0.1805, 0, 0.8524], ["S", "4i", 0.3692, 0, 0.4874], ["S", "4i", 0.3928, 0, 0.0211], ["O", "4i", 0.0378, 0, 0.1869], ["O", "4i", 0.2268, 0, 0.9443], ["O", "4i", 0.2978, 0, 0.4833], ["O", "4i", 0.4443, 0, 0.1087], ["O", "8j", 0.0218, 0.209, 0.3257], ["O", "8j", 0.1071, 0.2929, 0.0349], ["O", "8j", 0.1081, 0.2926, 0.5521], ["O", "8j", 0.1758, 0.2098, 0.2961], ["O", "8j", 0.1834, 0.2078, 0.7979]], "relaxed_in": "r²SCAN", "starting_structure": "a measured one from the Crystallography Open Database"}, "values": {"bulk_modulus_GPa": 21.1, "shear_modulus_GPa": 8.8, "young_modulus_GPa": 23.2, "poisson_ratio": 0.32, "elastically_stable": true, "elastic_constants_GPa": {"C11": 33.7, "C12": 19.8, "C13": 13.4, "C22": 39.4, "C23": 10.0, "C33": 36.2, "C44": 7.5, "C55": 7.0, "C66": 12.0, "C15": 1.8, "C25": 7.1, "C35": -0.3, "C46": 2.5}, "density_g_per_cm3": 2.26, "hydrostatic_bulk_modulus_GPa": 20.5, "bulk_modulus_bounds_GPa": [20.5, 21.7], "shear_modulus_bounds_GPa": [7.9, 9.7], "universal_anisotropy_index": 1.2, "bulk_over_shear_modulus": 2.4, "young_moduli_along_x_y_z_GPa": [21.4, 22.2, 30.3], "linear_compressibilities_along_x_y_z_per_TPa": [13.2, 18.1, 17.6], "longitudinal_sound_speed_km_per_s": 3.81, "transverse_sound_speed_km_per_s": 1.97, "mean_sound_speed_km_per_s": 2.21, "debye_temperature_K": 262, "minimum_lattice_thermal_conductivity_W_per_m_K": 0.68}, "ground_state": {"method": "r²SCAN", "program": "dft", "energy_above_hull_meV_per_atom": 105, "magnetic_order": "none"}, "run_times": {"this_property": ["r²SCAN relaxation in a fixed cell for the elastic constants, 9 runs (54 atoms, 24 k-points): from 21 s (5 steps) to 3.3 min (11 steps) on 16 vCPUs, summing to 20 min."]}}